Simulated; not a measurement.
{"property": "hyperfine couplings of a paramagnetic defect, as ESR and ENDOR would see them", "host": "Hf₀.₅Zr₀.₅O₂ in hafnia's polar orthorhombic form, with Hf and Zr in alternate (001) planes", "formula": "HfZrO4", "defect": "Ag on a site of Hf", "symbol": "Ag_Hf", "charge": 1, "spin_S": "1", "method": "Every coupling is calculated by DFT, and not measured, in the plane-wave PAW program VASP 6.6.1 (a patched build), with the tensors as in Szász, Hornos, Marsman and Gali (Phys. Rev. B 88, 075202). Each is under its method's name: the screened hybrid HSE06; DD-PBE0, an unscreened hybrid with a share of 1/ε∞ = 0.205 of exact exchange (with ε∞ from r²SCAN in our DFT code); the meta-GGA r²SCAN; or the GGA PBEsol. With less exact exchange a trapped carrier tends to spread further. The cell has 144 sites, on r²SCAN's lattice from our DFT code, with the Γ point alone, a cutoff of 400 eV and the PAW files Ag_sv_GW, Hf_sv, O and Zr_sv_GW. The starting structure and the spin came from an earlier search over sites, shapes and spins, in r²SCAN and HSE06 in our DFT code. HSE06 relaxed it at that spin, aiming at forces under 0.05 eV/Å. Each method was then made self-consistent at that one structure and spin, from HSE06's orbitals. The contact term includes VASP's perturbative term for the core's polarisation at Ag and O, which VASP finds with a GGA's potential in every method. It leaves out the frozen core's polarisation at Hf and Zr. No quadrupole coupling is given for Hf, as the field gradient there depends too much on the PAW file or on spin–orbit coupling. No zero-field splitting is given, since this method can't give one for spins on heavier atoms or on separate anions. The calculation is scalar-relativistic, with no spin–orbit coupling, and so has no g shift and no orbital term. It has no vibrations either. Nuclear spins, moments and abundances are from EasySpin's table, after Stone (IAEA INDC(NDS)-0658 and 0650).", "lab_check": "For transition-metal guests' own nuclei, the method missed its check against 28 measured couplings: HSE06's median error in a coupling's size was 39%, with 8 within 30%. DD-PBE0's was 39%, r²SCAN's 51% and PBEsol's 48%. Even the 16 d³ and d⁵ ions of V to Fe, which have little orbital moment, were all too small in size in HSE06, by 30 to 57%. The 5 d⁷ and d⁸ ions of Co, Ni and Cu, whose orbital term is left out, were all too large, by 15 to 216%. For nuclei other than transition-metal guests' own, the method passed its check against 73 measured couplings of 45 centres: HSE06's median error in a coupling's size was 7%, with 65 within 30%. DD-PBE0's was 7%, r²SCAN's 10% and PBEsol's 19%. HSE06's median error in 16 measured quadrupole couplings' sizes was 8%, and 58 of 71 centres had the point group of their source's model. Signs weren't checked, and many of the measured values were read from abstracts or from others' tables. Another 8 measured centres have no finished calculation.", "known_error": "In tests in HSE06 on a few centres, the largest coupling of the atom with the most spin changed by up to 7% in a cell twice as large (5 centres, in SiC, AlN, Si₃N₄ and HfO₂), by up to 3% with a higher cutoff and finer grids (9 centres), and by under 1% when relaxed further (10). In the first two of those tests, weaker couplings changed by up to 11% and 6%. All of those were at the Γ point. For five more centres in smaller cells of InGaZnO₄, In₂O₃ and ZnO, three of them at a mean-value point, the higher cutoff and finer grids changed none by over 4%. In narrower gaps the spin reaches further, and the errors are larger: for Se⁺ in Si, in PBEsol, 512 sites on a mesh changed the nearest Si's coupling by about 20%, and a weaker one by over a factor of two. Each PAW file was tested on a few small radicals or free ions, against all-electron X2C in PySCF in the same functional, with the coupling's operator by our own code. Each isotope below has VASP's error in a for the worst test with s-like spin, and for the worst with pure p or d spin, whose a comes from polarisation alone, where there was such a test. Those errors are percentages of the all-electron HSE06 value, and a positive one lies on the side away from zero. With p or d spin, much of r²SCAN's and PBEsol's difference from HSE06 in a is this error in the core's treatment, so b and the atoms' spins compare the functionals more fairly. The field gradients weren't tested in that way. Quadrupole couplings of B, Zn, Ga, Ge and In may be somewhat off. Searching 47 defects again, with three times the random moves, found a state that was over 0.1 eV lower at 5 of their 154 stable charges (3%), all in oxides.", "definitions": "Couplings are for H = S·A·I, with the state's whole spin S, and include the sign of the isotope's magnetic moment. The isotropic part a is the contact term. The axial part b is half of the dipolar principal value of largest size, so an axial tensor has a + 2b along its axis and a − b across it. At g = 2, 28.0 MHz splits a line by 1 mT. Vzz is the electric field gradient's principal value of largest size, and η is |Vxx − Vyy|/|Vzz|. In the methods other than HSE06, b and Vzz are from the principal values whose axes lie nearest to HSE06's. An atom's spin is the net spin, in electrons, of all the space that is nearer to it than to any other atom, so a vacancy's is shared among its neighbours. The parts by angular momentum are those within its PAW sphere, which misses much of a diffuse orbital and can take in some of a neighbour's. Places are in Å from the defect's middle. They and the axes are in the Cartesian frame of the primitive cell below. A small v is a vacancy.", "notes": ["The search met a lower state, at this charge or another, in which the host had rearranged further or another defect had formed. That state wasn't taken as a start.", "Another state, with S = 0, was relaxed too, and in HSE06 lies 0.24 eV above this one.", "Spin lies in the d shell of Ag. Except in high-spin d⁵ and octahedral d³, the missing orbital term can change its couplings by up to a factor of three, or even their sign.", "A small a of Zr is rough, and wasn't used in finding the point group. The couplings were calculated with VASP's fine grid doubled. "], "structure_in_HSE06": {"in_words": "One Ag lies on a 7-fold site of Hf, with 6 O at 1.98 to 2.55 Å. Of the host's other atoms, these have drawn together: O–Hf from 3.44 to 2.67 Å.", "atoms_as_element_x_y_z_spin": ["Ag 0.00 0.00 0.00 0.06", "O -0.96 1.53 -0.83 -0.01", "O 1.61 0.84 -0.84 0.02", "O 1.16 -1.40 0.96 0.08", "O -1.45 -1.07 1.01 0.01", "O 1.09 -1.67 -1.55 0.74", "O 0.45 0.76 2.39 0.58", "O -1.82 -1.31 -1.57 0.00", "O 1.68 0.85 4.20 0.36"]}, "spin_on_all_atoms_by_element": {"HSE06": {"Ag": 0.07, "Hf": -0.02, "O": 1.99, "Zr": -0.04}, "DD-PBE0": {"Ag": 0.07, "Hf": -0.01, "O": 1.98, "Zr": -0.04}, "r²SCAN": {"Ag": 0.1, "Hf": -0.02, "O": 1.96, "Zr": -0.04}, "PBEsol": {"Ag": 0.12, "Hf": -0.01, "O": 1.92, "Zr": -0.03}}, "isotopes": {"¹⁰⁷Ag": {"I": "1/2", "γ/2π_MHz/T": -1.731, "natural_abundance_percent": 51.839, "tests_on_radicals": {"with pure d spin": {"all_electron_a_in_HSE06_MHz": 108, "VASP's_error_percent": {"HSE06": 2}}, "with s-like spin": {"all_electron_a_in_HSE06_MHz": -1759, "VASP's_error_percent": {"HSE06": 1, "r²SCAN": 1, "PBEsol": 0}}, "VASP's_error_in_b_in_HSE06_percent": 1}}, "¹⁷O": {"I": "5/2", "γ/2π_MHz/T": -5.774, "Q_barn": -0.0256, "natural_abundance_percent": 0.038, "tests_on_radicals": {"with s-like spin": {"all_electron_a_in_HSE06_MHz": -275, "VASP's_error_percent": {"HSE06": 3, "r²SCAN": 15, "PBEsol": 6}}, "with pure p spin": {"all_electron_a_in_HSE06_MHz": -58.8, "VASP's_error_percent": {"HSE06": 5, "r²SCAN": 69, "PBEsol": 19}}, "VASP's_error_in_b_in_HSE06_percent": 2}}, "⁹¹Zr": {"I": "5/2", "γ/2π_MHz/T": -3.975, "Q_barn": -0.176, "natural_abundance_percent": 11.22, "tests_on_radicals": {"with pure d spin": {"all_electron_a_in_HSE06_MHz": 241, "VASP's_error_percent": {"HSE06": 16, "r²SCAN": 58}}, "with s-like spin": {"all_electron_a_in_HSE06_MHz": -255, "VASP's_error_percent": {"HSE06": -12, "r²SCAN": -9, "PBEsol": -10}}, "VASP's_error_in_b_in_HSE06_percent": 0}}, "¹⁷⁷Hf": {"I": "7/2", "γ/2π_MHz/T": 1.728, "Q_barn": 3.37, "natural_abundance_percent": 18.6, "tests_on_radicals": {"with pure d spin": "none", "with s-like spin": {"all_electron_a_in_HSE06_MHz": 511, "VASP's_error_percent": {"HSE06": 10, "r²SCAN": 10, "PBEsol": 12}}, "VASP's_error_in_b_in_HSE06_percent": -7}}}, "about_the_shells": "No symmetry was imposed on the runs. The approximate point group has those of the crystal's operations that keep the nearby atoms within 0.07 Å (0.2 Å in a flexible network, if its bonds match), and the main spins and their couplings within 15%, in HSE06 or on a mesh if one was run. Spins and tensors are averaged over it, since the supercell and its k-point often have less symmetry than the defect. Where they split like nuclei by more than that, the group found is too low. A shell is the nuclei of one element that lie about as far from the defect's middle and whose principal values match within about 5% of the largest, by symmetry or by chance. Its values are their mean, and its place, neighbours and axis are those of one of them. Only the defect's own atoms, those with the most spin and the most strongly coupled are given, and none that lies nearly as close to the defect's image in the next cell. The values are for one frozen structure, whose spin can be gathered on fewer atoms than ESR finds. A real centre that hops or tunnels between like distortions shows their average, and one on another of the host's sites may differ.", "approximate_point_group": "C1", "shells": [{"nucleus": "¹⁰⁷Ag", "count": 1, "role": "the defect's own", "place_Å": "0.00 0.00 0.00", "from_the_nearest_atom_with_the_most_spin_Å": 2.52, "neighbours": "5 O at 1.98 to 2.52 Å", "spin_on_each_atom": {"HSE06": 0.065, "DD-PBE0": 0.072, "r²SCAN": 0.099, "PBEsol": 0.119}, "spin_in_its_sphere_in_HSE06": {"s": -0.002, "p": -0.001, "d": 0.069, "f": 0.001}, "isotropic_a_MHz": {"HSE06": 14.1, "DD-PBE0": 12.8, "r²SCAN": 8.95, "PBEsol": 0.82}, "core's_part_of_a_in_HSE06_MHz": 1.57, "axial_b_MHz": {"HSE06": -2.81, "DD-PBE0": -2.92, "r²SCAN": -3.22, "PBEsol": -3.75}, "principal_values_in_HSE06_MHz": [17.7, 16.2, 8.52], "axis_of_b_in_HSE06": "-0.01 0.58 0.82"}, {"nucleus": "¹⁷O", "count": 1, "role": "the one with the most spin in HSE06", "place_Å": "1.09 -1.67 -1.55", "neighbours": "2 Zr at 2.18 to 2.27 Å, 1 Hf at 2.24 Å, 1 O at 2.35 Å and 1 Ag at 2.52 Å", "spin_on_each_atom": {"HSE06": 0.737, "DD-PBE0": 0.713, "r²SCAN": 0.657, "PBEsol": 0.543}, "spin_in_its_sphere_in_HSE06": {"s": 0.011, "p": 0.615}, "isotropic_a_MHz": {"HSE06": -23.7, "DD-PBE0": -21.4, "r²SCAN": -43.1, "PBEsol": -13.2}, "core's_part_of_a_in_HSE06_MHz": 49.1, "axial_b_MHz": {"HSE06": -57.1, "DD-PBE0": -55.5, "r²SCAN": -51.4, "PBEsol": -41.2}, "principal_values_in_HSE06_MHz": [-138, 33.9, 32.9], "axis_of_b_in_HSE06": "-0.36 0.33 0.87", "quadrupole_coupling_eQVzz/h_MHz": {"HSE06": -12.8, "DD-PBE0": -12.4, "r²SCAN": -11.1, "PBEsol": -8.47}, "η_in_HSE06": 0.12}, {"nucleus": "¹⁷O", "count": 1, "place_Å": "0.45 0.76 2.39", "from_the_nearest_atom_with_the_most_spin_Å": 4.67, "neighbours": "2 Zr at 2.10 to 2.11 Å, 1 O at 2.19 Å and 1 Hf at 2.67 Å", "spin_on_each_atom": {"HSE06": 0.578, "DD-PBE0": 0.563, "r²SCAN": 0.534, "PBEsol": 0.474}, "spin_in_its_sphere_in_HSE06": {"s": 0.01, "p": 0.494}, "isotropic_a_MHz": {"HSE06": -23.2, "DD-PBE0": -20.8, "r²SCAN": -38.1, "PBEsol": -13.6}, "core's_part_of_a_in_HSE06_MHz": 40.2, "axial_b_MHz": {"HSE06": -46.4, "DD-PBE0": -45.2, "r²SCAN": -43.2, "PBEsol": -37.1}, "principal_values_in_HSE06_MHz": [-116, 23.4, 22.9], "axis_of_b_in_HSE06": "0.43 0.24 0.87", "quadrupole_coupling_eQVzz/h_MHz": {"HSE06": -9.95, "DD-PBE0": -9.67, "r²SCAN": -8.98, "PBEsol": -7.74}, "η_in_HSE06": 0.24}, {"nucleus": "¹⁷O", "count": 1, "place_Å": "1.68 0.85 4.20", "from_the_nearest_atom_with_the_most_spin_Å": 6.3, "neighbours": "2 Hf at 2.09 to 2.13 Å, 1 O at 2.19 Å and 1 Zr at 2.20 Å", "spin_on_each_atom": {"HSE06": 0.355, "DD-PBE0": 0.357, "r²SCAN": 0.346, "PBEsol": 0.338}, "spin_in_its_sphere_in_HSE06": {"s": 0.009, "p": 0.306}, "isotropic_a_MHz": {"HSE06": -27.8, "DD-PBE0": -25.7, "r²SCAN": -34.0, "PBEsol": -17.6}, "core's_part_of_a_in_HSE06_MHz": 25.1, "axial_b_MHz": {"HSE06": -29.1, "DD-PBE0": -29.1, "r²SCAN": -28.0, "PBEsol": -26.2}, "principal_values_in_HSE06_MHz": [-86.1, 1.47, 1.14], "axis_of_b_in_HSE06": "0.61 -0.22 0.76", "quadrupole_coupling_eQVzz/h_MHz": {"HSE06": -4.93, "DD-PBE0": -4.94, "r²SCAN": -4.61, "PBEsol": -4.33}, "η_in_HSE06": 0.13}, {"nucleus": "¹⁷O", "count": 1, "place_Å": "1.17 -1.52 -3.89", "from_the_nearest_atom_with_the_most_spin_Å": 2.35, "neighbours": "2 Hf at 2.13 to 2.30 Å, 2 Zr at 2.15 to 2.30 Å and 1 O at 2.35 Å", "spin_on_each_atom": {"HSE06": 0.128, "DD-PBE0": 0.136, "r²SCAN": 0.143, "PBEsol": 0.153}, "spin_in_its_sphere_in_HSE06": {"s": 0.004, "p": 0.115}, "isotropic_a_MHz": {"HSE06": -14.2, "DD-PBE0": -13.3, "r²SCAN": -16.2, "PBEsol": -8.84}, "core's_part_of_a_in_HSE06_MHz": 9.37, "axial_b_MHz": {"HSE06": -11.1, "DD-PBE0": -11.6, "r²SCAN": -12.1, "PBEsol": -12.2}, "principal_values_in_HSE06_MHz": [-36.4, -3.15, -2.98], "axis_of_b_in_HSE06": "0.09 -0.23 0.97", "quadrupole_coupling_eQVzz/h_MHz": {"HSE06": 1.96, "DD-PBE0": 2.02, "r²SCAN": 2.05, "PBEsol": 2.06}, "η_in_HSE06": 0.84}, {"nucleus": "¹⁷O", "count": 1, "place_Å": "1.16 -1.40 0.96", "from_the_nearest_atom_with_the_most_spin_Å": 2.52, "neighbours": "1 Ag at 2.06 Å, 1 Hf at 2.20 Å and 2 Zr at 2.20 to 2.34 Å", "spin_on_each_atom": {"HSE06": 0.084, "DD-PBE0": 0.086, "r²SCAN": 0.088, "PBEsol": 0.09}, "spin_in_its_sphere_in_HSE06": {"s": 0.003, "p": 0.077}, "isotropic_a_MHz": {"HSE06": -11.2, "DD-PBE0": -10.6, "r²SCAN": -12.2, "PBEsol": -7.67}, "core's_part_of_a_in_HSE06_MHz": 6.32, "axial_b_MHz": {"HSE06": -5.56, "DD-PBE0": -5.67, "r²SCAN": -5.66, "PBEsol": -5.37}, "principal_values_in_HSE06_MHz": [-22.3, -7.87, -3.42], "axis_of_b_in_HSE06": "0.24 -0.10 0.96", "quadrupole_coupling_eQVzz/h_MHz": {"HSE06": -5.32, "DD-PBE0": -5.3, "r²SCAN": -5.19, "PBEsol": -5.15}, "η_in_HSE06": 0.13}, {"nucleus": "⁹¹Zr", "count": 1, "place_Å": "2.33 -0.20 2.38", "from_the_nearest_atom_with_the_most_spin_Å": 4.37, "neighbours": "7 O at 2.02 to 2.26 Å", "spin_on_each_atom": {"HSE06": -0.014, "DD-PBE0": -0.013, "r²SCAN": -0.012, "PBEsol": -0.009}, "spin_in_its_sphere_in_HSE06": {"s": -0.003, "d": -0.01}, "isotropic_a_MHz": {"HSE06": 6.67, "DD-PBE0": 6.37, "r²SCAN": 6.1, "PBEsol": 5.85}, "axial_b_MHz": {"HSE06": -0.37, "DD-PBE0": -0.38, "r²SCAN": -0.4, "PBEsol": -0.49}, "principal_values_in_HSE06_MHz": [7.25, 6.83, 5.93], "axis_of_b_in_HSE06": "0.64 0.65 0.41", "quadrupole_coupling_eQVzz/h_MHz": {"HSE06": -36.5, "DD-PBE0": -36.8, "r²SCAN": -37.1, "PBEsol": -37.1}, "η_in_HSE06": 0.58}, {"nucleus": "¹⁷⁷Hf", "count": 1, "place_Å": "2.63 -2.57 -0.18", "from_the_nearest_atom_with_the_most_spin_Å": 2.24, "neighbours": "7 O at 2.03 to 2.24 Å", "spin_on_each_atom": {"HSE06": -0.008, "DD-PBE0": -0.007, "r²SCAN": -0.007, "PBEsol": -0.005}, "spin_in_its_sphere_in_HSE06": {"p": -0.001, "d": -0.007}, "isotropic_a_MHz": {"HSE06": -6.69, "DD-PBE0": -6.41, "r²SCAN": -6.51, "PBEsol": -5.19}, "axial_b_MHz": {"HSE06": -0.24, "DD-PBE0": -0.22, "r²SCAN": -0.22, "PBEsol": -0.15}, "principal_values_in_HSE06_MHz": [-7.18, -6.52, -6.38], "axis_of_b_in_HSE06": "0.56 -0.25 0.79"}], "agreement_between_methods": {"about": "Each is against HSE06. The overlap is 1 − Σ|s − s′|/Σ(|s| + |s′|) over all atoms, and is 1 where their spins are the same. The counts and the mean are over the shells above that have a principal value of 5 MHz or more in HSE06, and the mean is of the changes' sizes, in the principal value whose axis lies nearest to that of HSE06's largest. DD-PBE0 has nearly HSE06's share of exact exchange in this host, so their agreement is little test.", "DD-PBE0": {"overlap_of_the_atoms'_spins": 0.98, "shells_with_the_same_sign_of_a": "8 of 8", "same_strongest_shell": true, "mean_change_in_the_largest_principal_value_percent": 4}, "r²SCAN": {"overlap_of_the_atoms'_spins": 0.94, "shells_with_the_same_sign_of_a": "8 of 8", "same_strongest_shell": true, "mean_change_in_the_largest_principal_value_percent": 9}, "PBEsol": {"overlap_of_the_atoms'_spins": 0.85, "shells_with_the_same_sign_of_a": "8 of 8", "same_strongest_shell": true, "mean_change_in_the_largest_principal_value_percent": 25}}, "host_crystal": {"space_group": "Pc", "primitive_cell_Å": ["0.0000 5.0511 0.0000", "-0.0077 0.0000 5.0781", "5.2654 0.0000 -0.0080"], "supercell_matrix": [[-2, 1, -1], [1, -2, -1], [-1, -2, 1]], "nearest_image_Å": 12.5}, "run_times": ["a rough start in PBEsol or PBEsol+U, an HSE06 relaxation, and the couplings in HSE06 and then in the three other methods, in VASP (144 atoms): 8,670 s on 16 vCPUs (AMD EPYC).", "a rough start in PBEsol or PBEsol+U and an HSE06 relaxation of the other state, in VASP (144 atoms): 4,997 s on 16 vCPUs (Intel Xeon)."]}